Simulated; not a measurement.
{"material": "amorphous Ba₀.₆Ti₀.₄O₁.₂N₀.₁₃ on GaN", "family": "amorphous insulators on GaN and silicon carbide", "design": {"channel": "GaN", "host": "Ba", "guest": "Ti", "share": 0.4, "nitrogen": 0.1}, "what": "one cell of amorphous Ba₀.₆Ti₀.₄O₁.₂N₀.₁₃", "formula": "Ba25Ti17N6O50", "method": "Quenched from the melt with the learned potential PET-MAD, which also gave the vibrations, and relaxed with its cell in r²SCAN (our DFT code). The gap with vibrations is from one snapshot, so its difference from the gap at rest is noisy. A gap is at Γ. It passes over one filled level for every 20 anions, and up to as many empty ones that are spread over fewer than ten atoms. The optical permittivity is from r²SCAN in VASP.", "check_against_measurements": {"summary": "Barriers for holes were compared with 18 photoemission values from three groups, mostly of simple oxides on GaN. A change of insulator within one group's values was 0.63 eV off, against 1.03 eV for predicting no change, but among the metal oxides alone it was hardly better than predicting no change. Barriers for electrons failed the same check (1.6 eV off, no better than no change), and oxynitrides, the interface's own dipole and the other properties are unchecked.", "properties": {"barrier for holes": {"bar": "missed, with an error in a change of 0.63 eV, where 0.5 was allowed and predicting no change gives 1.03", "least_change_taken_as_resolved": "0.65 eV"}}, "failed": {"barrier for electrons": "an error in a change of 1.63 eV, against a bar of 0.50 and 1.60 for predicting no change"}}, "known_limit": "Against 12 measured cases on GaN and SiC, ten of this method's conduction edges were within about 0.8 eV, as often high as low. MgO's was about 3 eV too low, and that of an oxide of Al and Ti 1.5 eV too high. So a change in the barrier for electrons between insulators was no better than predicting none.", "caveats": ["By our own rule, a cell is partly crystallised if its cations' strongest Bragg peak is over half a perfect crystal's. Glassy ones have 0.15 to 0.4 of it, and some lie between.", "The hybrid's gaps of these glasses can miss those of real films by about 2 eV either way. Silica's is 9.9 eV against a measured 8.9 (Afanas'ev and Stesmans, 2000), and MgO's barriers on GaN are 2.3 eV for holes and 0.1 for electrons, against a measured 1.2 and 2.8 (Supardan and colleagues, 2019)."], "quench_ps": 13.8, "partly_crystallised": false, "density_g_cm3": 4.5, "optical_permittivity_zz": 3.593, "gap_ev": {"r2scan": 3.386, "hse06": 4.219, "dielectric_dependent_pbe0": 5.183, "dielectric_dependent_pbe0_with_vibrations": 5.111}, "cations": {"Ba": {"anions_around": 6.0, "median_bond_angstrom": 2.742}, "Ti": {"anions_around": 4.059, "median_bond_angstrom": 1.836}}, "largest_force_left_ev_angstrom": 0.036, "structure_from_learned_potential": {"lattice_angstrom": [[12.372, 0.0, 0.0], [0.0, 12.372, 0.0], [0.0, 0.0, 12.372]], "sites_fractional": [["O", 0.1275, 0.7272, 0.1153], ["Ti", 0.376, 0.7692, 0.816], ["N", 0.889, 0.7444, 0.0883], ["O", 0.4989, 0.721, 0.8785], ["Ba", 0.0007, 0.4644, 0.4055], ["Ti", 0.3398, 0.5233, 0.1379], ["N", 0.27, 0.1138, 0.8975], ["Ba", 0.825, 0.9734, 0.5838], ["O", 0.0188, 0.343, 0.2036], ["O", 0.7596, 0.1829, 0.5888], ["Ba", 0.3804, 0.0698, 0.7083], ["O", 0.0207, 0.1221, 0.8843], ["Ti", 0.7783, 0.6631, 0.0296], ["O", 0.6188, 0.6021, 0.4476], ["O", 0.6164, 0.9267, 0.2008], ["Ba", 0.0451, 0.5483, 0.0429], ["Ba", 0.6126, 0.097, 0.094], ["Ba", 0.7423, 0.4077, 0.5096], ["O", 0.7297, 0.3581, 0.7779], ["Ba", 0.9115, 0.7165, 0.7758], ["O", 0.4225, 0.4172, 0.1927], ["O", 0.1977, 0.4921, 0.1884], ["Ti", 0.6562, 0.255, 0.8497], ["Ba", 0.0556, 0.1208, 0.1113], ["N", 0.2898, 0.8473, 0.9197], ["O", 0.968, 0.8074, 0.5934], ["O", 0.8747, 0.9836, 0.3901], ["O", 0.2338, 0.2239, 0.1878], ["O", 0.4295, 0.8566, 0.7127], ["Ti", 0.2762, 0.9592, 0.4319], ["Ti", 0.1398, 0.8097, 0.9052], ["O", 0.5797, 0.0424, 0.5764], ["Ba", 0.8358, 0.986, 0.9957], ["N", 0.0406, 0.8983, 0.9753], ["N", 0.8513, 0.6164, 0.5039], ["O", 0.0953, 0.6443, 0.4797], ["O", 0.6586, 0.6693, 0.6668], ["O", 0.9705, 0.7839, 0.3488], ["O", 0.8767, 0.9333, 0.7946], ["Ti", 0.1604, 0.349, 0.2307], ["Ba", 0.7994, 0.3423, 0.1013], ["Ba", 0.6268, 0.8512, 0.7747], ["Ba", 0.1843, 0.8005, 0.6073], ["O", 0.1406, 0.2754, 0.7411], ["O", 0.1605, 0.3201, 0.9624], ["O", 0.1816, 0.3504, 0.3717], ["Ti", 0.618, 0.1759, 0.6107], ["O", 0.4714, 0.9933, 0.9618], ["Ba", 0.2462, 0.483, 0.809], ["Ti", 0.7146, 0.6799, 0.5278], ["O", 0.2454, 0.0065, 0.5644], ["O", 0.343, 0.2603, 0.598], ["O", 0.7476, 0.3783, 0.3023], ["O", 0.5979, 0.3164, 0.9699], ["O", 0.4129, 0.4589, 0.5094], ["O", 0.9449, 0.3199, 0.5189], ["O", 0.0524, 0.0959, 0.334], ["Ba", 0.3994, 0.297, 0.3704], ["Ba", 0.5427, 0.939, 0.3967], ["O", 0.5615, 0.2926, 0.5343], ["O", 0.738, 0.1447, 0.894], ["O", 0.7391, 0.7261, 0.9007], ["Ba", 0.4486, 0.6518, 0.5675], ["O", 0.3905, 0.6468, 0.1951], ["O", 0.3051, 0.6691, 0.7341], ["Ti", 0.442, 0.3629, 0.6134], ["O", 0.3434, 0.5054, 0.9939], ["Ba", 0.1393, 0.1981, 0.5347], ["Ti", 0.1506, 0.2088, 0.8691], ["O", 0.0924, 0.6694, 0.8774], ["Ti", 0.016, 0.8203, 0.1033], ["O", 0.445, 0.4418, 0.7377], ["O", 0.1077, 0.8798, 0.7738], ["Ti", 0.0091, 0.9567, 0.3379], ["Ti", 0.9653, 0.716, 0.4798], ["O", 0.5559, 0.1997, 0.7464], ["Ba", 0.8632, 0.1903, 0.3479], ["O", 0.1482, 0.9001, 0.3843], ["Ba", 0.5972, 0.5222, 0.261], ["O", 0.8338, 0.5291, 0.0012], ["O", 0.4487, 0.1716, 0.1773], ["O", 0.0039, 0.0653, 0.6681], ["O", 0.2896, 0.9953, 0.1192], ["O", 0.8376, 0.1459, 0.135], ["Ba", 0.3879, 0.2921, 0.0078], ["Ba", 0.9135, 0.2595, 0.7198], ["Ti", 0.3262, 0.9922, 0.9707], ["Ba", 0.7785, 0.8136, 0.2704], ["O", 0.7013, 0.8204, 0.4858], ["Ba", 0.2069, 0.7117, 0.3056], ["Ti", 0.3272, 0.1034, 0.2136], ["O", 0.6659, 0.6631, 0.1275], ["O", 0.983, 0.9398, 0.192], ["Ti", 0.0105, 0.9947, 0.7927], ["Ba", 0.6068, 0.5343, 0.8455], ["O", 0.358, 0.8341, 0.4411], ["Ba", 0.4951, 0.7929, 0.0837], ["N", 0.348, 0.0672, 0.3552]]}, "structure_after_r2scan": {"lattice_angstrom": [[12.667, 0.223, -0.242], [0.223, 11.807, 0.067], [-0.242, 0.067, 12.67]], "sites_fractional": [["O", 0.1295, 0.7032, 0.1416], ["Ti", 0.3808, 0.7767, 0.8159], ["N", 0.9004, 0.7166, 0.1024], ["O", 0.5061, 0.7167, 0.8683], ["Ba", 0.988, 0.4679, 0.3891], ["Ti", 0.3401, 0.5265, 0.1397], ["N", 0.2631, 0.1172, 0.9017], ["Ba", 0.8249, 0.981, 0.5732], ["O", 0.019, 0.3471, 0.194], ["O", 0.749, 0.1984, 0.6081], ["Ba", 0.3639, 0.0953, 0.7125], ["O", 0.0177, 0.1322, 0.8791], ["Ti", 0.7826, 0.6698, 0.0254], ["O", 0.6235, 0.5984, 0.4747], ["O", 0.6127, 0.9007, 0.2136], ["Ba", 0.0509, 0.5283, 0.038], ["Ba", 0.613, 0.0813, 0.1004], ["Ba", 0.7398, 0.398, 0.4859], ["O", 0.7466, 0.321, 0.8348], ["Ba", 0.9015, 0.7235, 0.7871], ["O", 0.4312, 0.4176, 0.1917], ["O", 0.2088, 0.4804, 0.1933], ["Ti", 0.6442, 0.2245, 0.8596], ["Ba", 0.0739, 0.0998, 0.0999], ["N", 0.29, 0.839, 0.9221], ["O", 0.9629, 0.8032, 0.603], ["O", 0.8877, 0.9947, 0.3856], ["O", 0.2373, 0.2196, 0.1851], ["O", 0.4235, 0.881, 0.7248], ["Ti", 0.2774, 0.9564, 0.4379], ["Ti", 0.1418, 0.8033, 0.9034], ["O", 0.5923, 0.0364, 0.5771], ["Ba", 0.8424, 0.9784, 0.9925], ["N", 0.0469, 0.8807, 0.9856], ["N", 0.8528, 0.6104, 0.4959], ["O", 0.0939, 0.6297, 0.4991], ["O", 0.7029, 0.6912, 0.6814], ["O", 0.9785, 0.7792, 0.3628], ["O", 0.8776, 0.9476, 0.789], ["Ti", 0.1562, 0.3419, 0.2334], ["Ba", 0.771, 0.3606, 0.0727], ["Ba", 0.6208, 0.8943, 0.7905], ["Ba", 0.1749, 0.8082, 0.6136], ["O", 0.1411, 0.2817, 0.7398], ["O", 0.1528, 0.3351, 0.957], ["O", 0.1722, 0.3452, 0.372], ["Ti", 0.6113, 0.1793, 0.6108], ["O", 0.4635, 0.9862, 0.9729], ["Ba", 0.2511, 0.4938, 0.8063], ["Ti", 0.7257, 0.6835, 0.5357], ["O", 0.2462, 0.0151, 0.5636], ["O", 0.3363, 0.2856, 0.5979], ["O", 0.7426, 0.3856, 0.2889], ["O", 0.5847, 0.2832, 0.9756], ["O", 0.4049, 0.4809, 0.4892], ["O", 0.9394, 0.32, 0.5076], ["O", 0.0619, 0.0945, 0.3131], ["Ba", 0.3896, 0.3, 0.3649], ["Ba", 0.5397, 0.9309, 0.3959], ["O", 0.5508, 0.2946, 0.523], ["O", 0.6844, 0.081, 0.8947], ["O", 0.74, 0.787, 0.9354], ["Ba", 0.4567, 0.6665, 0.5803], ["O", 0.3934, 0.6512, 0.198], ["O", 0.3084, 0.6809, 0.7308], ["Ti", 0.4402, 0.3829, 0.5945], ["O", 0.337, 0.5094, 0.9989], ["Ba", 0.1312, 0.2095, 0.5354], ["Ti", 0.1449, 0.2181, 0.8684], ["O", 0.1019, 0.6573, 0.8753], ["Ti", 0.0219, 0.8004, 0.1123], ["O", 0.4666, 0.4717, 0.7078], ["O", 0.1029, 0.8848, 0.7793], ["Ti", 0.0159, 0.9538, 0.3356], ["Ti", 0.968, 0.7094, 0.4917], ["O", 0.5503, 0.2085, 0.7398], ["Ba", 0.8754, 0.1997, 0.3061], ["O", 0.1524, 0.8937, 0.3925], ["Ba", 0.5879, 0.5364, 0.2719], ["O", 0.828, 0.5509, 0.9458], ["O", 0.4498, 0.1587, 0.1844], ["O", 0.9994, 0.0782, 0.6615], ["O", 0.282, 0.9901, 0.1169], ["O", 0.818, 0.1556, 0.1159], ["Ba", 0.3822, 0.2877, 0.0192], ["Ba", 0.9112, 0.2787, 0.7121], ["Ti", 0.3229, 0.9867, 0.9745], ["Ba", 0.7922, 0.8066, 0.276], ["O", 0.712, 0.8222, 0.4727], ["Ba", 0.2129, 0.6898, 0.3287], ["Ti", 0.3309, 0.093, 0.2144], ["O", 0.6752, 0.6291, 0.1114], ["O", 0.9835, 0.928, 0.193], ["Ti", 0.0059, 0.0068, 0.7848], ["Ba", 0.6289, 0.5421, 0.8259], ["O", 0.3594, 0.8256, 0.4536], ["Ba", 0.5061, 0.7779, 0.0757], ["N", 0.3479, 0.0596, 0.3558]]}, "run_times": ["r²SCAN and HSE06 on the channel's crystal in our DFT code (4 atoms): 11 s on 16 vCPUs (Intel Xeon).", "melt, quench and vibrations of the glass with PET-MAD, 6 runs (98 atoms): 744 to 1,005 s each on 4 vCPUs (Intel Xeon).", "r²SCAN relaxation of the glass in our DFT code, 6 runs (98 atoms): 299 to 1,301 s each on 16 vCPUs (AMD EPYC, Intel Xeon).", "levels of the glass in our DFT code, once with HSE06 and twice with dielectric-dependent PBE0, 6 runs (98 atoms): 352 to 414 s each on 16 vCPUs (AMD EPYC).", "melt and quench of the insulator on the channel with PET-MAD, 10 runs (277 atoms): 538 to 1,816 s each on 16 vCPUs (AMD EPYC, Intel Xeon).", "r²SCAN relaxation of the stack in our DFT code, 10 runs (367 atoms): 672 to 2,663 s each on 16 vCPUs (AMD EPYC, Intel Xeon)."]}